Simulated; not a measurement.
{"formula": "Na3PaO4", "space_group": "Fmmm", "property": "spin–orbit splittings at the band edges", "method": {"name": "r²SCAN with spin–orbit coupling", "program": "dft", "known_error": "In our tests on 11 semiconductors with no atom heavier than tellurium, r²SCAN's split-off energies were typically 5% under the measured ones (in Carrier and Wei, arXiv:cond-mat/0403409), while its gaps are usually too narrow, and its spin splittings have had only one test against measurement (Sakano et al., arXiv:1205.3005)."}, "notes": ["The bands, and so the gap, were made self-consistent with spin–orbit coupling, with no atom moved.", "The crystal has an inversion, which with time reversal keeps every level twofold, so no band's spins are split.", "Coordinates of k are in the reciprocal axes of the conventional cell.", "The remaining notes are on the crystal's structure and ground state.", "Few compounds of Pa have been made, so a missing competing phase is likelier than usual.", "Where empty 5f levels set the gap, that in r²SCAN can be far narrower than a hybrid functional's, and we haven't tested it against measurement.", "With spin–orbit coupling a gap in r²SCAN is usually too narrow, so it needn't be nearer the real one than the gap without."], "values": {"r²SCAN_gap_without_the_coupling_eV": 3.38, "r²SCAN_gap_with_the_coupling_eV": 3.18, "valence_top_at": "zone-boundary point k = (0, 1, 0)", "conduction_bottom_at": "zone-boundary point k = (0, 1, 1)", "valence_spin_splitting_meV": 0, "valence_spin_splitting_coefficient_α_eV_Å": 0, "conduction_spin_splitting_meV": 0, "conduction_spin_splitting_coefficient_α_eV_Å": 0}, "structure": {"cell": {"a": 6.709, "b": 9.566, "c": 13.48}, "sites": [["Na", "8e", 0.25, 0.25, 0], ["Na", "8f", 0.25, 0.25, 0.25], ["Na", "8i", 0, 0, 0.1151], ["Pa", "8i", 0, 0, 0.3674], ["O", "8d", 0.25, 0, 0.25], ["O", "8g", 0.2831, 0, 0], ["O", "16m", 0, 0.2128, 0.3726]], "relaxed_in": "r²SCAN", "starting_structure": "a guess, made by putting other elements into another crystal's structure, and relaxing or resizing it with learned potentials"}, "ground_state": {"method": "r²SCAN", "program": "dft", "energy_above_hull_meV_per_atom": 0, "magnetic_order": "none"}, "notes_on_the_results": {"notes": ["Without the coupling, neither edge is a threefold level that lies clear of the other bands, so no split-off energy is given."]}, "run_times": {"this_property": ["r²SCAN+SOC single point with band energies (16 atoms, 45 k-points, with a search for the band edges over many further k-points): 11 s on 16 vCPUs (Intel Xeon)."]}}